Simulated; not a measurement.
{"formula": "SrP", "space_group": "P-62m", "property": "orbital make-up of the electronic states", "method": {"name": "r²SCAN+rVV10, with Löwdin's projections of the states", "program": "our DFT code", "known_error": "In our tests on 61 crystals, our DFT code and VASP agreed within 0.05 eV on a centre and 1 point on a share nine times in ten, but another choice of orbitals often changes a share by 10 to 60% of itself, and typically moves a centre by 0.1 eV, or by 0.3 for an early metal's d and 0.7 for a metal's p."}, "notes": ["Our DFT code projects the states on free atoms' orbitals, made orthogonal by Löwdin's method, and our own script averages over energy, so counts and shares are approximate.", "A shell's centre is the mean energy of the middle 80% of its filled states, over all its element's atoms, and its marks are the means around their 10% and 90% points. Its count includes its share of the bonds, so a formally empty shell has one too.", "Energies are from the valence-band top, and states are counted down to −17 eV. A shell may have gaps between its marks, so its centre is a mean and needn't be a level. Weight in a distant band can pull a mark far out, and the centre too.", "The shares of the highest filled and the lowest empty state are means over any states that are degenerate with them. Those within 0.3 eV can differ, since a flatter band nearby can outweigh that state.", "The rest of the states lies in shells that aren't named, such as most elements' outer s, or in no orbital, as between the atoms. Most metals' empty p shells aren't projected on, so their neighbours' counts and shares take in part of that weight.", "The empty d shell of Sr is projected on for the shares, and not for the counts.", "The d shell of Sr is wide enough to take in part of the neighbours' states, so its weight in the filled states can be too high."], "caution": "The crystal's structure or ground state is in some doubt; see the notes after the results.", "values": {"filled_shells": {"P 3p": {"electrons_per_atom": 4.5, "centre_eV": -2.14, "lower_mark_eV": -4.3, "upper_mark_eV": -0.7}}, "shares_within_0.3_eV_of_the_valence_band_top_percent": {"P 3p": 77, "Sr 4d": 21, "the rest": 2}, "shares_within_0.3_eV_of_the_conduction_band_bottom_percent": {"Sr 4d": 41, "P 3p": 35, "the rest": 25}, "shares_of_the_highest_filled_state_percent": {"P 3p": 82, "Sr 4d": 17, "the rest": 1}, "shares_of_the_lowest_empty_state_percent": {"Sr 4d": 40, "P 3p": 29, "the rest": 31}}, "structure": {"cell": {"a": 8.045, "c": 6.022}, "sites": [["Sr", "3f", 0.305, 0, 0], ["Sr", "3g", 0.6399, 0, 0.5], ["P", "2e", 0, 0, 0.3132], ["P", "4h", "1/3", "2/3", 0.1921]], "relaxed_in": "r²SCAN+rVV10", "starting_structure": "a measured one from the Crystallography Open Database"}, "ground_state": {"method": "r²SCAN+rVV10", "program": "our DFT code", "energy_above_hull_meV_per_atom": 0, "magnetic_order": "none"}, "notes_on_the_results": {"notes": ["The remaining notes are on the crystal's structure and ground state.", "At its size, the gap in r²SCAN+rVV10 is typically 20 to 40% too narrow, by our tests, and can be under half the real one."]}, "run_times": {"this_property": ["Our DFT code, r²SCAN+rVV10 single point with density of states, 2 runs (12 atoms, 5×5×5 k-mesh, 576-point k-mesh for the density of states): 14 to 35 s each on 16 vCPUs (AMD EPYC).", "Of these, the runs added for the analysis of the shells used 3.7 vCPU-minutes.", "Of these, the runs added for the analysis of the band edges used 9.3 vCPU-minutes."]}}